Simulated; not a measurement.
{"material": "Li(110) on ZnO(10−10) (wurtzite structure)", "family": "metal films on ceramics with which they would react", "design": {"metal": "Li(110)", "substrate": "ZnO(10-10)"}, "interface": "Li(110) on ZnO(10−10) (wurtzite structure)", "metal_structure": "bcc", "model": "A clean film on a clean face, at 0 K. It is strained to a common cell with at least six of its atoms to a layer, and never to a smaller one or a multiple of that, even where the two lattices match, so it usually meets the face at many different sites. The work of adhesion is the work to part them, or twice the metal's surface energy if that is less. The contact angle follows from it by the Young–Dupré equation.", "method": "r²SCAN+rVV10 with PAW at 450 eV, in the DFT code. The learned potential PET-MAD searched for the face's reconstruction and the film's placing, and DFT relaxed the lowest that it found, with the ceramic's lower half held and the film's outer layers rigid. There is no dipole correction. Each material's crystal and surface energy, and an insulator's band edges, were calculated once beforehand, and aren't among this design's timed runs.", "check_against_measurements": {"summary": "This method failed its check. On 45 pairs that would react, changes in the work of adhesion were 1.3 J/m² from those of liquid drops, mostly read at second hand, where 0.45 was allowed and predicting none gives 0.94. Under half of the large changes had the right sign. The drops' works were divided by 0.78, for temperature. A real drop lies on the products of its reaction, while this film lies on the unreacted crystal. The angle was not scored, and the height and any barrier are unchecked.", "properties": {}}, "warnings": ["A barrier below about 1 eV may be no barrier at all, since r²SCAN's Fermi level stops near its own conduction edge, which lies up to 0.8 eV below HSE06's."], "caution": "Some of these results are doubtful; see the notes after them.", "work_of_adhesion_J_per_m2": 1.1, "work_to_part_J_per_m2": 1.69, "work_to_part_before_sides_relax_J_per_m2": 2.57, "work_to_part_by_PET_MAD_J_per_m2": 1.56, "contact_angle_degrees": 0, "metal_surface_energy_J_per_m2": 0.55, "ceramic_surface_energy_mean_of_both_faces_J_per_m2": 1.3, "first_layer_above_highest_ceramic_atom_angstrom": 1.61, "first_layer_to_nearest_ceramic_atom": {"Li–Zn": {"least_angstrom": 2.53, "mean_angstrom": 2.69}, "Li–O": {"least_angstrom": 1.79, "mean_angstrom": 2.32}}, "in_the_top_angstrom_of_a_cell_of_the_bare_face": "2 O and 2 Zn", "area_angstrom2": 100.5, "film_principal_strains": [-0.003, -0.0153], "angle_as_laid_between_film_shortest_in_plane_bond_and_face_shortest_repeat_degrees": 35.6, "k_mesh": [3, 3, 1], "electron_barrier_with_HSE06_edges_eV": -0.25, "ceramic_HSE06_gap_on_its_mesh_eV": 2.56, "barrier_range_over_the_middle_atoms_eV": 0.45, "barrier_definition": "The bulk's HSE06 conduction edge, lined up on the electrostatic potential at the slab's middle atoms, less the slab's r²SCAN+rVV10 Fermi level. The range is the span of those atoms' line-ups. That span is between single sites of a thin, relaxed slab, and isn't the mean's error. In 173 test designs the innermost atoms alone moved the mean by at most about 0.25 eV.", "bulk_HSE06_and_r2SCAN_edges_seconds_on_16_CPUs": 14, "structure_relaxed_by_PET_MAD": {"cell_angstrom": [[9.676, 0.0, 0.0], [0.0, 10.391, 0.0], [0.0, 0.0, 26.798]], "elements": ["Zn", "Zn", "Zn", "Zn", "Zn", "Zn", "O", "O", "O", "O", "O", "O", "Zn", "Zn", "Zn", "Zn", "Zn", "Zn", "O", "O", "O", "O", "O", "O", "Zn", "Zn", "Zn", "Zn", "Zn", "Zn", "O", "O", "O", "O", "O", "O", "Zn", "Zn", "Zn", "Zn", "Zn", "Zn", "O", "O", "O", "O", "O", "O", "Zn", "Zn", "Zn", "Zn", "Zn", "Zn", "O", "O", "O", "O", "O", "O", "Zn", "Zn", "Zn", "Zn", "Zn", "Zn", "O", "O", "O", "O", "O", "O", "Li", "Li", "Li", "Li", "Li", "Li", "Li", "Li", "Li", "Li", "Li", "Li", "Li", "Li", "Li", "Li", "Li", "Li", "Li", "Li", "Li", "Li", "Li", "Li", "Li", "Li", "Li", "Li", "Li", "Li", "Li", "Li", "Li", "Li", "Li", "Li", "Li", "Li", "Li", "Li", "Li", "Li", "Li", "Li", "Li", "Li", "Li", "Li"], "positions_angstrom": [[3.222, 0.166, 5.77], [3.222, 5.362, 5.77], [6.448, 0.166, 5.77], [6.448, 5.362, 5.77], [9.673, 0.166, 5.77], [9.673, 5.362, 5.77], [3.226, 1.986, 5.5], [3.226, 7.181, 5.5], [6.451, 1.986, 5.5], [6.451, 7.181, 5.5], [0.0, 1.986, 5.5], [0.0, 7.181, 5.5], [1.614, 2.583, 6.318], [1.614, 7.779, 6.318], [4.839, 2.583, 6.318], [4.839, 7.779, 6.318], [8.064, 2.583, 6.318], [8.064, 7.779, 6.318], [1.61, 4.55, 6.381], [1.61, 9.746, 6.381], [4.835, 4.55, 6.381], [4.835, 9.746, 6.381], [8.06, 4.55, 6.381], [8.06, 9.746, 6.381], [1.612, 0.002, 8.28], [1.612, 5.197, 8.28], [4.838, 0.002, 8.28], [4.838, 5.197, 8.28], [8.063, 0.002, 8.28], [8.063, 5.197, 8.28], [1.612, 1.973, 8.28], [1.612, 7.169, 8.28], [4.838, 1.973, 8.28], [4.838, 7.169, 8.28], [8.063, 1.973, 8.28], [8.063, 7.169, 8.28], [3.22, 2.591, 9.162], [3.23, 7.783, 9.18], [6.457, 2.581, 9.185], [6.445, 7.776, 9.189], [-0.005, 2.586, 9.182], [0.003, 7.785, 9.166], [3.228, 4.575, 9.215], [3.218, 9.761, 9.191], [6.44, 4.568, 9.224], [6.46, 9.763, 9.223], [0.007, 4.564, 9.189], [-0.003, 9.77, 9.213], [3.199, 10.356, 11.038], [3.241, 5.291, 11.017], [6.49, 10.363, 11.085], [6.416, 5.178, 11.084], [9.656, 10.485, 11.016], [9.701, 5.16, 11.036], [3.165, 1.966, 11.056], [3.277, 7.246, 11.113], [6.457, 1.97, 11.097], [6.452, 7.171, 11.101], [9.626, 2.05, 11.114], [9.736, 7.16, 11.059], [1.583, 2.601, 12.075], [1.645, 7.802, 12.067], [4.797, 2.531, 11.94], [4.896, 7.851, 12.178], [8.011, 2.654, 12.179], [8.112, 7.712, 11.982], [1.679, 4.624, 12.092], [1.544, 9.82, 12.093], [4.76, 4.538, 12.15], [4.828, 9.832, 11.987], [8.073, 4.633, 11.982], [8.14, 9.736, 12.149], [0.068, 2.492, 14.269], [5.989, 2.704, 14.301], [3.153, 4.189, 13.296], [1.003, 5.595, 13.527], [7.992, 4.916, 13.741], [5.227, 5.589, 13.618], [3.158, 7.683, 14.264], [0.068, 9.385, 13.294], [6.896, 7.892, 14.322], [4.912, 10.106, 13.746], [2.218, 0.397, 13.534], [7.672, 0.392, 13.618], [0.436, 0.671, 16.43], [5.236, 0.623, 16.427], [2.902, 2.359, 15.652], [0.482, 4.213, 16.489], [7.715, 2.449, 16.359], [5.149, 4.274, 16.505], [2.755, 5.86, 16.419], [0.294, 7.55, 15.637], [7.631, 5.811, 16.429], [5.152, 7.649, 16.375], [2.709, 9.406, 16.482], [7.727, 9.473, 16.513], [0.404, 2.437, 18.842], [5.242, 2.437, 18.842], [2.823, 4.169, 18.842], [0.404, 5.9, 18.842], [7.66, 4.169, 18.842], [5.242, 5.9, 18.842], [2.823, 7.632, 18.842], [0.404, 9.364, 18.842], [7.66, 7.632, 18.842], [5.242, 9.364, 18.842], [2.823, 0.705, 18.842], [7.66, 0.705, 18.842], [0.404, 0.705, 21.298], [5.242, 0.705, 21.298], [2.823, 2.437, 21.298], [0.404, 4.169, 21.298], [7.66, 2.437, 21.298], [5.242, 4.169, 21.298], [2.823, 5.9, 21.298], [0.404, 7.632, 21.298], [7.66, 5.9, 21.298], [5.242, 7.632, 21.298], [2.823, 9.364, 21.298], [7.66, 9.364, 21.298]]}, "structure_relaxed_by_DFT": {"cell_angstrom": [[9.676, 0.0, 0.0], [0.0, 10.391, 0.0], [0.0, 0.0, 26.798]], "elements": ["Zn", "Zn", "Zn", "Zn", "Zn", "Zn", "O", "O", "O", "O", "O", "O", "Zn", "Zn", "Zn", "Zn", "Zn", "Zn", "O", "O", "O", "O", "O", "O", "Zn", "Zn", "Zn", "Zn", "Zn", "Zn", "O", "O", "O", "O", "O", "O", "Zn", "Zn", "Zn", "Zn", "Zn", "Zn", "O", "O", "O", "O", "O", "O", "Zn", "Zn", "Zn", "Zn", "Zn", "Zn", "O", "O", "O", "O", "O", "O", "Zn", "Zn", "Zn", "Zn", "Zn", "Zn", "O", "O", "O", "O", "O", "O", "Li", "Li", "Li", "Li", "Li", "Li", "Li", "Li", "Li", "Li", "Li", "Li", "Li", "Li", "Li", "Li", "Li", "Li", "Li", "Li", "Li", "Li", "Li", "Li", "Li", "Li", "Li", "Li", "Li", "Li", "Li", "Li", "Li", "Li", "Li", "Li", "Li", "Li", "Li", "Li", "Li", "Li", "Li", "Li", "Li", "Li", "Li", "Li"], "positions_angstrom": [[3.222, 0.166, 5.77], [3.222, 5.362, 5.77], [6.448, 0.166, 5.77], [6.448, 5.362, 5.77], [9.673, 0.166, 5.77], [9.673, 5.362, 5.77], [3.226, 1.986, 5.5], [3.226, 7.181, 5.5], [6.451, 1.986, 5.5], [6.451, 7.181, 5.5], [0.0, 1.986, 5.5], [0.0, 7.181, 5.5], [1.614, 2.583, 6.318], [1.614, 7.779, 6.318], [4.839, 2.583, 6.318], [4.839, 7.779, 6.318], [8.064, 2.583, 6.318], [8.064, 7.779, 6.318], [1.61, 4.55, 6.381], [1.61, 9.746, 6.381], [4.835, 4.55, 6.381], [4.835, 9.746, 6.381], [8.06, 4.55, 6.381], [8.06, 9.746, 6.381], [1.612, 0.002, 8.28], [1.612, 5.197, 8.28], [4.838, 0.002, 8.28], [4.838, 5.197, 8.28], [8.063, 0.002, 8.28], [8.063, 5.197, 8.28], [1.612, 1.973, 8.28], [1.612, 7.169, 8.28], [4.838, 1.973, 8.28], [4.838, 7.169, 8.28], [8.063, 1.973, 8.28], [8.063, 7.169, 8.28], [3.22, 2.579, 9.19], [3.23, 7.786, 9.187], [6.457, 2.577, 9.195], [6.445, 7.771, 9.198], [-0.005, 2.589, 9.189], [0.004, 7.772, 9.194], [3.228, 4.565, 9.198], [3.216, 9.763, 9.18], [6.438, 4.561, 9.202], [6.462, 9.756, 9.201], [0.008, 4.566, 9.179], [-0.003, 9.76, 9.197], [3.183, 10.342, 11.048], [3.244, 5.275, 11.013], [6.504, 10.344, 11.077], [6.394, 5.157, 11.076], [9.647, 10.468, 11.012], [9.711, 5.146, 11.047], [3.146, 1.948, 11.072], [3.287, 7.227, 11.083], [6.456, 1.947, 11.073], [6.449, 7.148, 11.077], [9.615, 2.031, 11.085], [9.752, 7.142, 11.076], [1.543, 2.578, 12.089], [1.683, 7.778, 12.087], [4.802, 2.487, 11.95], [4.898, 7.831, 12.174], [8.003, 2.632, 12.173], [8.101, 7.668, 11.987], [1.691, 4.591, 12.073], [1.528, 9.789, 12.073], [4.756, 4.502, 12.126], [4.836, 9.805, 11.934], [8.058, 4.604, 11.929], [8.141, 9.697, 12.126], [-0.039, 2.453, 14.304], [6.136, 2.693, 14.304], [3.179, 4.108, 13.272], [1.101, 5.559, 13.547], [8.033, 4.956, 13.683], [5.204, 5.563, 13.602], [3.261, 7.649, 14.312], [0.04, 9.306, 13.27], [6.747, 7.88, 14.316], [4.867, 10.142, 13.69], [2.118, 0.354, 13.556], [7.689, 0.36, 13.604], [0.454, 0.652, 16.426], [5.229, 0.63, 16.42], [2.893, 2.361, 15.624], [0.484, 4.186, 16.495], [7.721, 2.435, 16.479], [5.146, 4.26, 16.5], [2.749, 5.852, 16.428], [0.302, 7.553, 15.608], [7.645, 5.821, 16.42], [5.16, 7.64, 16.495], [2.714, 9.378, 16.495], [7.731, 9.456, 16.504], [0.403, 2.441, 18.837], [5.241, 2.441, 18.837], [2.822, 4.173, 18.837], [0.403, 5.905, 18.837], [7.66, 4.173, 18.837], [5.241, 5.905, 18.837], [2.822, 7.637, 18.837], [0.403, 9.369, 18.837], [7.66, 7.637, 18.837], [5.241, 9.369, 18.837], [2.822, 0.71, 18.837], [7.66, 0.71, 18.837], [0.403, 0.709, 21.293], [5.241, 0.709, 21.293], [2.822, 2.441, 21.293], [0.403, 4.173, 21.293], [7.66, 2.441, 21.293], [5.241, 4.173, 21.293], [2.822, 5.905, 21.293], [0.403, 7.637, 21.293], [7.66, 5.905, 21.293], [5.241, 7.637, 21.293], [2.822, 9.369, 21.293], [7.66, 9.369, 21.293]]}, "work_of_adhesion_is_capped": "The calculated work to part is larger than the metal's own work of cohesion, so the work of adhesion is the latter. The work to part is the interface's, and a margin of under about 0.1 J/m² doesn't settle which would break first.", "notes_on_the_results": {"known_limit": "The size of a negative barrier is unsure. Such a value says only that this method finds no barrier, with r²SCAN+rVV10's Fermi level above even HSE06's bulk conduction edge. Electrons can then enter the ceramic and bend its bands over 1 to 3 nm, so the value depends on the depth at which it's read, which here is the middle of a thin slab. On TiO₂ and titanates, and less so on NaTaO₃ and WO₃, a negative value may come more from the line-up than from bending, as it depends on which atoms place the edge. Which atoms place the edge correctly wasn't established.", "warnings": ["The first layer's atoms have moved sideways against one another by 0.7 Å in rms, so that layer has turned or rearranged under the rest of the film, and the results are for that structure. In PET-MAD this placing takes 1.56 J/m² to part, against a median of 1.56 for all 16.", "The ceramic's highest atom, from which the height is taken, is one Zn that stands 0.22 Å higher than the top of the bare face. It needn't have risen alone.", "By PET-MAD's energies of known phases, these two would react, by 0.67 eV an atom. This is their contact before any new phase has grown."]}, "run_times": ["search of a film's placings with PET-MAD (120 atoms): 79 s on 16 vCPUs (AMD EPYC).", "r²SCAN+rVV10 relaxation of a slab, 5 runs (48 to 120 atoms): 29 to 1,116 s each on 16 vCPUs (AMD EPYC, Intel Xeon).", "r²SCAN+rVV10 levels of a slab (120 atoms): 167 s on 16 vCPUs (Intel Xeon)."]}